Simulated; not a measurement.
{"formula": "BaSr2Sb2", "space_group": "P-3m1", "property": "electric field gradients and quadrupole couplings", "method": {"name": "r²SCAN+rVV10", "program": "dft", "known_error": "In our tests on 74 crystals, 83 quadrupole couplings of various elements lay typically 10% from the measured ones, and within 25% four times in five, though small ones can be far off."}, "notes": ["The gradients are for atoms at rest. Vzz is the tensor's principal value of largest size. A coupling is the size of eQVzz/h, for the isotope's tabulated quadrupole moment Q (Stone, IAEA, INDC(NDS)-0833, 2021).", "Spin–orbit coupling is left out, which can move the gradients at and beside Sb. In our tests it moved some heavy elements' by next to nothing, and Bi's in Bi₂Se₃ by over half.", "The remaining notes are on the crystal's structure and ground state.", "The gap in r²SCAN+rVV10 is typically 20 to 30% too narrow, by our tests."], "structure": {"cell": {"a": 5.442, "c": 8.193}, "sites": [["Ba", "1a", 0, 0, 0], ["Sr", "2d", "1/3", "2/3", 0.3484], ["Sb", "2d", "1/3", "2/3", 0.765]], "relaxed_in": "r²SCAN+rVV10", "starting_structure": "a calculated one, made by putting other elements into a structure from the Materials Project or the Crystallography Open Database and relaxing it with the learned potential PET-OMat"}, "values": {"sites": {"Ba": {"Vzz_1e21_V_per_m2": 2.06, "asymmetry": 0.0, "isotope": "137Ba", "quadrupole_coupling_size_MHz": 11.8, "highest_NQR_line_MHz": 5.88}, "Sr": {"Vzz_1e21_V_per_m2": 2.35, "asymmetry": 0.0, "isotope": "87Sr", "quadrupole_coupling_size_MHz": 17.3, "highest_NQR_line_MHz": 2.89}, "Sb": {"Vzz_1e21_V_per_m2": 1.95, "asymmetry": 0.0, "Vzz_axis": "along c (towards a neighbouring Sr)", "isotope": "121Sb", "quadrupole_coupling_size_MHz": 25.7, "highest_NQR_line_MHz": 7.7}}}, "ground_state": {"method": "r²SCAN+rVV10", "program": "dft", "energy_above_hull_meV_per_atom": 7, "magnetic_order": "none"}, "notes_on_the_results": {"notes": ["By Löwdin's projections, Sb's p orbital along the axis of Vzz holds 1.37 electrons, and the two across it 1.38 each on average. These counts move charge from anions to cations, so they compare only between sites with like neighbours, and to about 0.03 electron. In our tests an imbalance of under 0.2 electron followed the gradient poorly."]}, "run_times": {"this_property": ["r²SCAN+rVV10 single point with electric field gradients (5 atoms, 240 k-points): 5 s on 4 vCPUs (AMD EPYC).", "r²SCAN+rVV10 single point (5 atoms, 240 k-points): 7 s on 4 vCPUs (AMD EPYC).", "Together these used 48 vCPU-seconds."]}}